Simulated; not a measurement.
{"formula": "C14H8Br2", "space_group": "P2_1", "property": "Bader charges", "method": {"name": "r²SCAN+rVV10, with Bader's analysis of the density", "program": "our DFT code", "known_error": "In our tests on over 100 crystals, our DFT code's and VASP's mean charges of an element differed by 0.01 e in the median, and by about 0.3 e at most, in perchlorates, where our DFT code's match a calculation with all the electrons."}, "notes": ["Sites are numbered by element in the order of the structure's list, and are given only where an element's atoms differ by 0.05 e or more.", "A Bader charge is not an oxidation state: in a salt it's usually smaller, and in an alloy it also counts how the atoms share the space.", "Our own script averages the atoms' charges, and gives any maximum of the density on a bond between two like atoms of a non-metal or metalloid to those atoms.", "The remaining notes are on the crystal's structure and ground state.", "In a crystal of molecules, the gap in r²SCAN+rVV10 was typically 35 to 45% narrower than by G₀W₀ in our tests."], "structure": {"cell": {"a": 6.815, "b": 3.886, "c": 20.286, "beta": 94.3}, "sites": [["C", "2a", -0.0031, -0.0016, 0.2842], ["C", "2a", 0.0071, 0.0803, 0.2149], ["C", "2a", 0.0134, 0.2459, 0.0796], ["C", "2a", 0.0371, 0.3422, 0.5812], ["C", "2a", 0.1341, 0.7671, 0.3877], ["C", "2a", 0.1471, 0.8309, 0.8866], ["C", "2a", 0.1557, 0.7472, 0.8194], ["C", "2a", 0.1531, 0.8401, 0.3222], ["C", "2a", 0.1772, 0.5816, 0.6847], ["C", "2a", 0.1702, 0.0739, 0.1136], ["C", "2a", 0.1709, 0.995, 0.1797], ["C", "2a", 0.1899, 0.5, 0.6176], ["C", "2a", 0.327, 0.8264, 0.7862], ["C", "2a", 0.3375, 0.7457, 0.7214], ["H", "2a", 0.0195, 0.3101, 0.0279], ["H", "2a", 0.0491, 0.2783, 0.5297], ["H", "2a", 0.2707, 0.9632, 0.912], ["H", "2a", 0.2892, 0.7776, 0.3007], ["H", "2a", 0.2962, 0.8618, 0.2036], ["H", "2a", 0.3235, 0.5635, 0.5944], ["H", "2a", 0.4483, 0.9524, 0.8143], ["H", "2a", 0.4675, 0.8061, 0.6957], ["Br", "2a", 0.3488, 0.5653, 0.4393], ["Br", "2a", 0.3835, 0.9321, 0.0649]], "relaxed_in": "r²SCAN+rVV10", "starting_structure": "a measured one from the Crystallography Open Database"}, "values": {"mean_charges_e": {"C": -0.02, "H": 0.06, "Br": -0.1}, "charges_of_unlike_sites_e": {"C1": 0.0, "C2": 0.0, "C3": 0.0, "C4": 0.0, "C5": -0.12, "C6": -0.02, "C7": 0.0, "C8": 0.02, "C9": 0.0, "C10": -0.12, "C11": 0.02, "C12": -0.02, "C13": -0.03, "C14": -0.04}, "mean_basin_volumes_Å3": {"C": 10.6, "H": 6.5, "Br": 34.1}}, "ground_state": {"method": "r²SCAN+rVV10", "program": "our DFT code", "energy_above_hull_meV_per_atom": 154, "magnetic_order": "none"}, "run_times": {"this_property": ["Our DFT code, r²SCAN+rVV10 single point with Bader charges (48 atoms, 80 k-points): 25 s on 16 vCPUs (AMD EPYC)."]}}